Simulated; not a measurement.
{"formula": "Li3N", "space_group": "P6/mmm", "property": "relaxed structure and ground state", "method": {"name": "r²SCAN0", "program": "dft", "in_general": "The crystal is relaxed with density functional theory in a plane-wave PAW code, using r²SCAN0, a hybrid of r²SCAN with a quarter of exact exchange, with spin. DFT starts from a learned potential's guess (PET-MAD or PET-OMat) where that lies near the starting structure, and from the starting structure too where the guess goes far. A few collinear magnetic orders are tried wherever a moment survives, and the relaxation keeps the starting symmetry unless such an order lowers it. All this is at 0 K, for perfectly ordered crystals, without zero-point energy, spin–orbit coupling, a Hubbard U or long-range dispersion forces. Here r²SCAN relaxes each crystal first and searches its magnetic orders. r²SCAN0 then relaxes it again on a coarser k-mesh, and its energy is corrected to the usual mesh by the change that r²SCAN shows between the two. In HSE06, where we tested it, that leaves an error of about 2 meV per atom in an insulator, and up to 20 in a metal. Where both functionals give a crystal no moments and a gap of over 0.15 eV, and r²SCAN shows that the coarser mesh displaces its structure, that is corrected in the same way."}, "values": {"volume_Å3_per_atom": 10.67, "density_g_per_cm3": 1.35, "formation_energy_eV_per_atom": -0.44, "band_gap_eV": 3.0, "least_direct_gap_eV": 3.22, "magnetic_order": "none"}, "structure": {"cell": {"a": 3.584, "c": 3.838}, "sites": [["Li", "1a", 0, 0, 0], ["Li", "2d", "1/3", "2/3", 0.5], ["N", "1b", 0, 0, 0.5]], "relaxed_in": "r²SCAN0", "starting_structure": "a measured one from the Crystallography Open Database", "before_relaxation": {"space_group": "P6/mmm", "cell": {"a": 3.677, "c": 3.88}, "sites": [["Li", "1a", 0, 0, 0], ["Li", "2d", "1/3", "2/3", 0.5], ["N", "1b", 0, 0, 0.5]]}}, "measured": ["Measured at an unlisted temperature: a = 3.677 Å and c = 3.880 Å (Cabana et al., Inorganic Chemistry, 2004; COD 4311893). The relaxed volume is 6.0% smaller."], "notes_on_the_results": {"notes": ["Relaxed Li₃N: space group P6/mmm, 4 atoms in the primitive cell, 10.67 Å³ per atom, 1.35 g/cm³", "Neighbours: Li1 has 2 N at 1.92 Å (180° apart). Li2 has 3 Li at 2.07 Å and 3 N at 2.07 Å. N has 8 Li (2 at 1.92 and 6 at 2.07 Å) [NLi₈ hexagonal bipyramid].", "Formation energy: −0.440 eV per atom, from bcc Li (space group Im-3m) and N₂ molecules.", "Magnetism: no moments.", "r²SCAN had relaxed the crystal to 10.88 Å³ per atom.", "Band gap (r²SCAN0): 3.00 eV, indirect, from A to Γ. The least direct gap is 3.22 eV, at Γ. On this structure r²SCAN's gap is 1.53 eV, and its least direct gap is 1.74 eV."]}, "run_times": {"this_calculation": ["r²SCAN single point, 4 runs (4 atoms): from 1 s (10×10×10 k-mesh) to 5 s (294 k-points, spin-polarised) on 4 vCPUs, summing to 11 s.", "r²SCAN relaxation (4 atoms, 294 k-points, 4 steps): 3 s on 4 vCPUs (Intel Xeon Platinum 8124M).", "r²SCAN0 relaxation (4 atoms, 5×5×5 k-mesh, 4 steps): 21 s on 16 vCPUs (AMD EPYC).", "r²SCAN single point with band energies, 2 runs (4 atoms, 294 k-points): 1 s (bands at 12 k-points) and 2 s (bands at 128 k-points) on 4 vCPUs (AMD EPYC).", "r²SCAN0 single point with band energies (4 atoms, 294 k-points, bands at 2 k-points): 13 s on 16 vCPUs (AMD EPYC).", "Together these used 10 vCPU-minutes."]}}